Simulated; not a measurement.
{"formula": "K4Hf5O12", "space_group": "P-3m1", "property": "infrared spectrum", "method": {"name": "r²SCAN, from the harmonic vibrations at Γ and the Born charges", "program": "dft", "known_error": "In our tests of r²SCAN on 200 measured infrared and Raman lines of 41 crystals, half of the frequencies were within 1.6% and nine in ten within 7%, soft ones worst, but no intensity was compared with a measurement."}, "notes": ["By symmetry, the optical modes are 8A1g + 10Eg, seen in Raman spectra alone; 8A2u + 10Eu, seen in infrared spectra alone; and 2A1u + 2A2g, seen in neither.", "Only a few kinds of bond are examined in naming a mode's motion, so it may also stretch others.", "The lines are at their harmonic, transverse frequencies. Stability away from Γ wasn't calculated. Intensities are areas, averaged over directions and for a mole of the formula as it's written. A relative one has the largest as 100, and is null where symmetry forbids the line. Brackets give the direction of the field that is absorbed. Only the main shares of the kinetic energy are given.", "The values leave out spin–orbit coupling.", "The remaining notes are on the crystal's structure and ground state.", "The gap in r²SCAN is typically 20 to 30% too narrow, by our tests."], "caution": "Some of these results are doubtful; see the notes after them.", "structure": {"cell": {"a": 5.786, "c": 10.372}, "sites": [["K", "2c", 0, 0, 0.3221], ["K", "2d", "1/3", "2/3", 0.1126], ["Hf", "1a", 0, 0, 0], ["Hf", "2d", "1/3", "2/3", 0.4762], ["Hf", "2d", "1/3", "2/3", 0.7835], ["O", "6i", 0.1651, 0.8349, 0.8787], ["O", "6i", 0.4904, 0.5096, 0.6227]], "relaxed_in": "r²SCAN", "starting_structure": "a calculated one from the Materials Project"}, "values": {"infrared_active_lines": 18, "strongest_line_cm-1": 608, "its_intensity_km_per_mol": 4221, "total_intensity_km_per_mol": 19879, "highest_polar_longitudinal_frequency_cm-1": 855, "lines": [{"frequency_cm-1": 5, "symmetry": "A2g", "relative_intensity": null, "raman_active": false, "kinetic_energy": "O 100%"}, {"frequency_cm-1": 76, "symmetry": "Eu (⊥ c)", "relative_intensity": 5, "raman_active": false, "kinetic_energy": "Hf 80%"}, {"frequency_cm-1": 93, "symmetry": "Eg", "relative_intensity": null, "raman_active": true, "kinetic_energy": "Hf 43%, K 34%, O 23%"}, {"frequency_cm-1": 112, "symmetry": "A1g", "relative_intensity": null, "raman_active": true, "kinetic_energy": "K 60%, Hf 40%"}, {"frequency_cm-1": 119, "symmetry": "A2g", "relative_intensity": null, "raman_active": false, "kinetic_energy": "O 100%"}, {"frequency_cm-1": 123, "symmetry": "A2u (∥ c)", "relative_intensity": 3, "raman_active": false, "kinetic_energy": "K 92%"}, {"frequency_cm-1": 141, "symmetry": "A2u (∥ c)", "relative_intensity": 5, "raman_active": false, "kinetic_energy": "Hf 72%, K 16%"}, {"frequency_cm-1": 143, "symmetry": "A1g", "relative_intensity": null, "raman_active": true, "kinetic_energy": "Hf 69%, K 31%"}, {"frequency_cm-1": 146, "symmetry": "Eu (⊥ c)", "relative_intensity": 0, "raman_active": false, "kinetic_energy": "K 85%"}, {"frequency_cm-1": 147, "symmetry": "A1u", "relative_intensity": null, "raman_active": false, "kinetic_energy": "O 100%"}, {"frequency_cm-1": 154, "symmetry": "Eg", "relative_intensity": null, "raman_active": true, "kinetic_energy": "K 94%"}, {"frequency_cm-1": 155, "symmetry": "Eu (⊥ c)", "relative_intensity": 3, "raman_active": false, "kinetic_energy": "K 82%, Hf 16%"}, {"frequency_cm-1": 165, "symmetry": "Eg", "relative_intensity": null, "raman_active": true, "kinetic_energy": "K 56%, Hf 30%"}, {"frequency_cm-1": 177, "symmetry": "Eg", "relative_intensity": null, "raman_active": true, "kinetic_energy": "O 74%"}, {"frequency_cm-1": 179, "symmetry": "A2u (∥ c)", "relative_intensity": 1, "raman_active": false, "kinetic_energy": "K 62%, Hf 36%"}, {"frequency_cm-1": 180, "symmetry": "A1u", "relative_intensity": null, "raman_active": false, "kinetic_energy": "O 100%"}, {"frequency_cm-1": 189, "symmetry": "A1g", "relative_intensity": null, "raman_active": true, "kinetic_energy": "K 90%"}, {"frequency_cm-1": 193, "symmetry": "A1g", "relative_intensity": null, "raman_active": true, "kinetic_energy": "Hf 76%, K 15%"}, {"frequency_cm-1": 209, "symmetry": "Eu (⊥ c)", "relative_intensity": 4, "raman_active": false, "kinetic_energy": "Hf 89%"}, {"frequency_cm-1": 220, "symmetry": "Eu (⊥ c)", "relative_intensity": 36, "raman_active": false, "kinetic_energy": "O 90%"}, {"frequency_cm-1": 225, "symmetry": "Eg", "relative_intensity": null, "raman_active": true, "kinetic_energy": "Hf 81%, O 18%"}, {"frequency_cm-1": 230, "symmetry": "Eg", "relative_intensity": null, "raman_active": true, "kinetic_energy": "O 72%, Hf 27%"}, {"frequency_cm-1": 247, "symmetry": "A2u (∥ c)", "relative_intensity": 0, "raman_active": false, "kinetic_energy": "Hf 83%, K 15%"}, {"frequency_cm-1": 285, "symmetry": "Eu (⊥ c)", "relative_intensity": 7, "raman_active": false, "kinetic_energy": "O 98%"}, {"frequency_cm-1": 306, "symmetry": "A2u (∥ c)", "relative_intensity": 71, "raman_active": false, "kinetic_energy": "O 84%"}, {"frequency_cm-1": 318, "symmetry": "Eu (⊥ c)", "relative_intensity": 74, "raman_active": false, "kinetic_energy": "O 86%", "motion": "stretches Hf–O"}, {"frequency_cm-1": 357, "symmetry": "Eg", "relative_intensity": null, "raman_active": true, "kinetic_energy": "O 99%"}, {"frequency_cm-1": 365, "symmetry": "Eu (⊥ c)", "relative_intensity": 3, "raman_active": false, "kinetic_energy": "O 95%"}, {"frequency_cm-1": 408, "symmetry": "A1g", "relative_intensity": null, "raman_active": true, "kinetic_energy": "O 94%"}, {"frequency_cm-1": 440, "symmetry": "Eg", "relative_intensity": null, "raman_active": true, "kinetic_energy": "O 100%", "motion": "stretches Hf–O"}, {"frequency_cm-1": 476, "symmetry": "Eu (⊥ c)", "relative_intensity": 98, "raman_active": false, "kinetic_energy": "O 96%", "motion": "stretches Hf–O"}, {"frequency_cm-1": 480, "symmetry": "A2u (∥ c)", "relative_intensity": 25, "raman_active": false, "kinetic_energy": "O 86%", "motion": "stretches Hf–O"}, {"frequency_cm-1": 487, "symmetry": "A1g", "relative_intensity": null, "raman_active": true, "kinetic_energy": "O 100%", "motion": "stretches Hf–O"}, {"frequency_cm-1": 567, "symmetry": "Eg", "relative_intensity": null, "raman_active": true, "kinetic_energy": "O 98%", "motion": "stretches Hf–O"}, {"frequency_cm-1": 608, "symmetry": "Eu (⊥ c)", "relative_intensity": 100, "raman_active": false, "kinetic_energy": "O 96%", "motion": "stretches Hf–O"}, {"frequency_cm-1": 643, "symmetry": "Eg", "relative_intensity": null, "raman_active": true, "kinetic_energy": "O 97%", "motion": "stretches Hf–O"}, {"frequency_cm-1": 691, "symmetry": "A2u (∥ c)", "relative_intensity": 22, "raman_active": false, "kinetic_energy": "O 100%", "motion": "stretches Hf–O"}, {"frequency_cm-1": 699, "symmetry": "A1g", "relative_intensity": null, "raman_active": true, "kinetic_energy": "O 99%", "motion": "stretches Hf–O"}, {"frequency_cm-1": 823, "symmetry": "A2u (∥ c)", "relative_intensity": 13, "raman_active": false, "kinetic_energy": "O 97%", "motion": "stretches Hf–O"}, {"frequency_cm-1": 898, "symmetry": "A1g", "relative_intensity": null, "raman_active": true, "kinetic_energy": "O 98%", "motion": "stretches Hf–O"}]}, "ground_state": {"method": "r²SCAN", "program": "dft", "energy_above_hull_meV_per_atom": 0, "magnetic_order": "none"}, "notes_on_the_results": {"notes": ["The second strongest line, at 476 cm⁻¹, is 98% as strong as the strongest, so a small error could make them change places.", "The Born charges, as means over directions and each element's atoms, are 1.17 for K, 4.98 for Hf and −2.47 for O. A line's dipole needn't follow from the mean Born charges, since their principal values run from 3.95 to 6.23 for Hf and from −4.82 to −1.13 for O.", "The lowest vibration at Γ, at 5 cm⁻¹, is too near zero to tell whether the crystal would distort."]}, "run_times": {"this_property": ["r²SCAN DFPT Γ-point phonons, permittivity and Born charges with their ground state (21 atoms, 36 k-points, further k-points of its own for the field's response): 4.2 min on 4 vCPUs (Intel Xeon Platinum 8488C)."]}}